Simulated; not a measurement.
{"formula": "NH4Fe(HAsO4)2", "space_group": "P-1", "property": "band gap", "method": {"name": "HSE06, without phonons or spin–orbit coupling", "program": "dft", "known_error": "In our tests on 44 magnetic insulators of 3d metals, HSE06 missed the measured gap, mostly an edge of absorption, by 0.7 eV on average, and was usually too wide."}, "notes": ["Whether the gap is direct is judged in the zone of the magnetic cell, which is twice as large as the crystal's primitive cell and folds its bands.", "Excitations within a partly filled d shell can absorb light far below this gap.", "The remaining notes are on the crystal's structure and ground state.", "r²SCAN+U can choose the wrong magnetic order, or give one to a crystal that really has none."], "structure": {"cell": {"a": 7.253, "b": 9.082, "c": 9.759, "alpha": 64.52, "beta": 71.25, "gamma": 70.15}, "sites": [["N", "1a", 0, 0, 0], ["N", "2i", 0.1035, 0.1561, 0.5368], ["H", "2i", 0.0491, 0.7939, 0.4368], ["H", "2i", 0.1345, 0.933, 0.0305], ["H", "2i", 0.0393, 0.1221, -0.0203], ["H", "2i", 0.1498, 0.1902, 0.4189], ["H", "2i", 0.0919, 0.7437, 0.7349], ["H", "2i", 0.1337, 0.0273, 0.591], ["H", "2i", 0.1784, 0.2006, 0.5779], ["H", "2i", 0.2239, 0.5492, 0.3041], ["H", "2i", 0.3999, 0.968, 0.7709], ["Fe", "1h", 0.5, 0.5, 0.5], ["Fe", "2i", 0.2994, 0.2733, 0.0579], ["As", "2i", 0.0445, 0.4347, 0.7853], ["As", "2i", 0.406, 0.6521, 0.7754], ["As", "2i", 0.4199, 0.8738, 0.2348], ["O", "2i", 0.0721, 0.3717, 0.21], ["O", "2i", 0.0886, 0.2771, 0.955], ["O", "2i", 0.1006, 0.6351, 0.2714], ["O", "2i", 0.2052, 0.7994, 0.6974], ["O", "2i", 0.2417, 0.054, 0.2113], ["O", "2i", 0.2585, 0.4477, 0.6554], ["O", "2i", 0.3106, 0.5075, 0.9332], ["O", "2i", 0.3334, 0.7278, 0.3988], ["O", "2i", 0.3742, 0.0922, 0.7391], ["O", "2i", 0.4259, 0.4174, 0.3619], ["O", "2i", 0.4709, 0.8216, 0.0788], ["O", "2i", 0.4952, 0.2325, 0.1849]], "relaxed_in": "r²SCAN+U (U = 2.5 eV on Fe)", "starting_structure": "a measured one from the Crystallography Open Database"}, "values": {"band_gap_eV": 3.73, "gap_type": "direct", "least_direct_gap_eV": 3.73, "sizes_of_the_largest_moments_within_atomic_spheres_μB": {"Fe": 4.07}}, "ground_state": {"method": "r²SCAN+U", "program": "dft", "energy_above_hull_meV_per_atom": 94, "band_gap_eV": 2.57, "magnetic_order": "antiferromagnetic"}, "run_times": {"this_property": ["HSE06 single point with band energies (108 atoms, 6 k-points, bands at 3 k-points, spin-polarised): 2.3 min on 32 vCPUs (AMD EPYC)."]}}